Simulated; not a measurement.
{"formula": "C18H16Cl2N4O2S2", "space_group": "P-1", "property": "relaxed structure and formation energy", "method": {"name": "r²SCAN+rVV10", "program": "dft", "known_error": "On molecular and organic crystals with hydrogen in our tests, none with a Hubbard U, it put 14 formation energies 0.1 eV per atom below their measured enthalpies, and made volumes 5% too small, on average. Its competing phases and elements may have used any of our builds. Put on one zero, their energies agreed within 0.13 meV per atom in nine of ten, but about one magnetic run in fifty ended in another state."}, "notes": ["The hull is built from a list of measured and predicted phases of these elements, in the same method. Most of those were relaxed by a learned potential and then loosely by DFT, which in a few left the potential's cell as it was.", "The formation energy leaves out zero-point energy, which matters with so much hydrogen, and in our tests those of compounds rich in N–H bonds lay 0.06 to 0.19 eV per atom below their measured enthalpies.", "The cohesive energy is relative to free atoms, and not to free molecules.", "An organic compound can lie far above the hull and still keep, since its bonds change only over high barriers.", "The groups are judged by their atoms' distances, and leave out bonds to metals.", "A label such as C1 counts that element's sites, in the structure's order.", "The formation energy is relative to graphite, H₂ molecules, O₂ molecules, N₂ molecules, orthorhombic S₈ and Cl₂ molecules.", "Our list of phases has no other structure of this formula, so none was compared.", "In a crystal of molecules, the gap in r²SCAN+rVV10 was typically 35 to 45% narrower than by G₀W₀ in our tests."], "structure": {"cell": {"a": 5.954, "b": 8.637, "c": 8.967, "alpha": 89.29, "beta": 92.21, "gamma": 94.24}, "sites": [["C", "2i", 0.0138, 0.3044, 0.1186], ["C", "2i", 0.0455, 0.9322, 0.5452], ["C", "2i", 0.0515, 0.8015, 0.9924], ["C", "2i", 0.0565, 0.4804, 0.7155], ["C", "2i", 0.1414, 0.6008, 0.8239], ["C", "2i", 0.1969, 0.2955, 0.5367], ["C", "2i", 0.274, 0.811, 0.0468], ["C", "2i", 0.3645, 0.6133, 0.8791], ["C", "2i", 0.4303, 0.7176, 0.9915], ["H", "2i", 0.033, 0.0767, 0.3468], ["H", "2i", 0.0678, 0.1243, 0.9628], ["H", "2i", 0.1269, 0.7429, 0.4095], ["H", "2i", 0.1851, 0.3132, 0.1646], ["H", "2i", 0.2277, 0.9517, 0.562], ["H", "2i", 0.3655, 0.4916, 0.6173], ["H", "2i", 0.3991, 0.2749, 0.9619], ["H", "2i", 0.4873, 0.5391, 0.8383], ["O", "2i", 0.1421, 0.5696, 0.2908], ["N", "2i", -0.0014, 0.2133, 0.533], ["N", "2i", 0.2173, 0.4254, 0.6268], ["S", "2i", 0.4211, 0.2519, 0.4416], ["Cl", "2i", 0.3584, 0.9412, 0.1866]], "relaxed_in": "r²SCAN+rVV10", "before_relaxation": {"source": "a measured one from the Crystallography Open Database", "space_group": "P-1", "cell": {"a": 6.01, "b": 8.791, "c": 9.26, "alpha": 91.03, "beta": 91.83, "gamma": 94.88}, "sites": [["C", "2i", 0.0034, 0.3075, 0.1237], ["C", "2i", 0.0421, 0.9349, 0.5434], ["C", "2i", 0.0614, 0.7974, 0.9854], ["C", "2i", 0.0619, 0.4769, 0.7138], ["C", "2i", 0.1481, 0.598, 0.8211], ["C", "2i", 0.1979, 0.2928, 0.5362], ["C", "2i", 0.278, 0.8064, 0.0404], ["C", "2i", 0.3664, 0.6105, 0.8761], ["C", "2i", 0.4312, 0.7145, 0.9867], ["H", "2i", 0.0307, 0.0703, 0.3646], ["H", "2i", 0.0401, 0.1386, 0.9785], ["H", "2i", 0.107, 0.757, 0.419], ["H", "2i", 0.1497, 0.3148, 0.1606], ["H", "2i", 0.2016, 0.9545, 0.5626], ["H", "2i", 0.342, 0.481, 0.62], ["H", "2i", 0.4228, 0.2779, 0.9757], ["H", "2i", 0.4696, 0.5488, 0.8386], ["O", "2i", 0.1332, 0.5735, 0.291], ["N", "2i", 0.0029, 0.2106, 0.5344], ["N", "2i", 0.2191, 0.4231, 0.6253], ["S", "2i", 0.418, 0.2518, 0.4415], ["Cl", "2i", 0.3597, 0.9359, 0.1796]]}}, "values": {"formation_energy_eV_per_atom": -0.157, "energy_above_hull_meV_per_atom": 242, "cohesive_energy_eV_per_atom": 4.92, "band_gap_eV": 2.55, "gap_is_direct": false, "least_direct_gap_eV": 2.67, "density_g_per_cm3": 1.65, "volume_Å3_per_atom": 10.44, "magnetic_order": "none", "covalent_groups_of_non_metals_per_formula_unit": {"C18H16Cl2N4O2S2": 1}, "dimensions_of_bonding": 0, "is_polar": false, "nearest_neighbours_Å": {"H–N": 1.02, "C–H": 1.08, "C–O": 1.23, "C–N": 1.33, "C–C": 1.38, "C–S": 1.68, "C–Cl": 1.73}, "neighbours": {"C1, C3, C8 and C9": "1 H at 1.08 Å and 2 C at 1.38 to 1.40 Å (C–C–C 119 to 121°)", "C2": "2 H at 1.09 Å (110° apart), 1 N at 1.45 Å and 1 C at 1.54 Å (N–C–C 111°)", "C4": "1 O at 1.23 Å, 1 N at 1.38 Å and 1 C at 1.48 Å", "C5": "3 C (2 at 1.40 and 1 at 1.48 Å)", "C6": "2 N at 1.33 and 1.39 Å (117° apart) and 1 S at 1.68 Å", "C7": "2 C at 1.39 Å (121° apart) and 1 Cl at 1.73 Å", "H1, H2, H4, H5, H7 and H8": "1 C at 1.08 to 1.09 Å", "H3": "1 N at 1.02 Å, facing 1 O at 1.86 Å (N–H···O 134°)", "H6": "1 N at 1.02 Å, facing 1 S at 2.53 Å (N–H···S 151°)", "O": "1 C at 1.23 Å", "N1 and N2": "1 H at 1.02 Å and 2 C at 1.33 to 1.45 Å (C–N–C 124 to 128°)", "S": "1 C at 1.68 Å", "Cl": "1 C at 1.73 Å"}, "lowest_mixture_of_other_formulas": [{"formula": "C", "share_of_atoms": 0.409}, {"formula": "NH4Cl", "space_group": "P-43m", "share_of_atoms": 0.273, "formation_energy_eV_per_atom": -0.706, "structure_is_from": "the Materials Project"}, {"formula": "(NH4)2SO4", "space_group": "Pna2_1", "share_of_atoms": 0.171, "formation_energy_eV_per_atom": -0.92, "structure_is_from": "the Materials Project"}, {"formula": "(NH4)2S5", "space_group": "P2_1/c", "share_of_atoms": 0.085, "formation_energy_eV_per_atom": -0.3, "structure_is_from": "the Materials Project"}, {"formula": "(NH4)2S", "space_group": "Fm-3m", "share_of_atoms": 0.062, "formation_energy_eV_per_atom": -0.377, "structure_is_from": "OQMD"}], "energy_above_that_mixture_meV_per_atom": 242}, "measured": ["Measured at 300 K: a = 6.010 Å, b = 8.791 Å, c = 9.260 Å, α = 91.03°, β = 91.83° and γ = 94.88° (Abusaadiya et al., IUCrData, 2016; COD 1543477). The relaxed volume is 5.7% smaller. In the measured cell, the relaxed fractional coordinates put every atom but H within 0.10 Å of its measured place, and every H within 0.27 Å. A measured place of H is often rough, above all where it was found with X-rays, which hardly see H and put it too near the atom that it is bonded to.", "Measured: volume 11.07 Å³/atom (300 K, diffraction)."], "notes_on_the_results": {"notes": ["DFT reaches this structure both by itself and after a learned potential has taken the relaxation's first steps. No distortion of lower symmetry was looked for, except any that an order of spins or orbitals brings, so the crystal may be unstable against one.", "Its volume ends 6% smaller than in the measured structure from which it began. The calculation leaves out thermal and zero-point expansion.", "The strongest bonds, judged by their lengths, form separate C₁₈H₁₆O₂N₄S₂Cl₂ groups, and the shortest contact between those is H–H at 2.25 Å. Between atoms other than H it is C–O at 3.09 Å.", "No moments survive from a start with parallel spins.", "The band gap is indirect, from Γ to the zone-boundary point k = (−0.5, 0.5, 0.5). The least direct gap lies at a point near k = (0.18, −0.03, 0.29). Here k is in the reciprocal axes of the conventional cell."]}, "run_times": {"relaxation_and_ground_state": ["The learned potential PET-MAD, first guess at the structure, which DFT may not use (44 atoms): 33 s on 4 vCPUs (AMD EPYC).", "r²SCAN+rVV10 single point, 2 runs (44 atoms, 24 k-points, spin-polarised): 15 s each on 16 vCPUs (AMD EPYC).", "r²SCAN+rVV10 relaxation, 5 runs (44 atoms): from 10 s (24 k-points, 2 steps) to 30 s (24 k-points, 13 steps) on 16 vCPUs (AMD EPYC), summing to 94 s.", "r²SCAN+rVV10 single point with band energies, 3 runs (44 atoms, 24 k-points): from 13 s (bands at 45 k-points) to 18 s (bands at 84 k-points) on 16 vCPUs (AMD EPYC), summing to 47 s.", "Together these used 48 vCPU-minutes."]}}